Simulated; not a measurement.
{"formula": "Y3ScSn2C", "space_group": "Immm", "property": "Mössbauer parameters", "of": {"nucleus": "119Sn"}, "method": {"name": "r²SCAN", "program": "dft", "known_error": "In our tests its isomer shifts missed 27 measured ones by 0.12 mm/s on average, and its splittings were typically a quarter off, and too large for tin(II)."}, "notes": ["The parameters are for atoms at rest. Velocities are for the γ ray of 23.87 keV. The splitting has the sign of eQVzz, for the excited level's tabulated quadrupole moment Q of −132 mb (Stone, IAEA, INDC(NDS)-0833, 2021).", "The isomer shift is against CaSnO₃ or SnO₂, from the density at the nucleus by a straight line that is fitted to the measured shifts of 27 sites. How well it ranks similar crystals hasn't been tested.", "Spin–orbit coupling is left out, which can move the gradients at and beside Sn. In our tests it moved some heavy elements' by next to nothing, and Bi's in Bi₂Se₃ by over half."], "caution": "The crystal's structure or ground state is in some doubt; see the notes after the results.", "structure": {"cell": {"a": 4.559, "b": 4.758, "c": 15.879}, "sites": [["Y", "2a", 0, 0, 0], ["Y", "4j", 0.5, 0, 0.3408], ["Sc", "2c", 0.5, 0.5, 0], ["Sn", "4j", 0.5, 0, 0.1393], ["C", "2d", 0.5, 0, 0.5]], "relaxed_in": "r²SCAN", "starting_structure": "a calculated one from the Alexandria database"}, "values": {"sites": {"Sn": {"isomer_shift_mm_per_s": 1.75, "quadrupole_splitting_mm_per_s": -0.43, "Vzz_1e21_V_per_m2": 4.93, "asymmetry": 0.6, "Vzz_axis": "along b"}}}, "ground_state": {"method": "r²SCAN", "program": "dft", "energy_above_hull_meV_per_atom": 12, "magnetic_order": "none"}, "notes_on_the_results": {"notes": ["By Löwdin's projections, Sn's valence shell holds 1.39 s and 3.44 p electrons, of which the p orbital along the axis of Vzz holds 1.13 electrons, and the two across it 1.16 each on average. These counts move charge from anions to cations, so they compare only between sites with like neighbours, and to about 0.03 electron. In our tests an imbalance of under 0.2 electron followed the gradient poorly. In a few test crystals an s electron was worth about +3.6 mm/s of shift, and a p electron −0.4.", "The remaining notes are on the crystal's structure and ground state.", "The ground state's bands, in r²SCAN, touch or overlap only slightly, and that functional can close a real gap."]}, "run_times": {"this_property": ["r²SCAN single point with electric field gradients, 2 runs (7 atoms): 9 s (1,125 k-points) and 17 s (2,688 k-points) on 16 vCPUs (AMD EPYC).", "r²SCAN single point (7 atoms, 512 k-points): 26 s on 4 vCPUs (AMD EPYC).", "Together these used 8.7 vCPU-minutes."]}}